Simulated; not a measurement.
{"formula": "Np(P2S6)2", "space_group": "I4_1/a", "property": "magnetic ground state among collinear orders", "method": {"name": "r²SCAN", "program": "dft", "known_error": "On compounds of Ce, Yb and the actinides in our tests, it told rightly whether a magnet has a net moment or is an antiferromagnet in 29 of 41, and gave moments to 30 of 43 that have no magnetic order."}, "notes": ["The moments are spins alone, and a site's is that within a sphere whose radius is about 0.4 of its atom's shortest bond.", "The values with spin–orbit coupling rest on a further run, with no atom moved and the spins started along c. All the others leave it out.", "A partly filled 5f shell has several states in r²SCAN, and a calculation can end in one that is up to 0.1 eV per atom above the lowest, with another gap and another ranking of the magnetic orders.", "The moments on neptunium are the spins alone, without the orbital moment, which opposes the spin and is usually as large or larger. The real moments on neptunium, and their order, may be quite different, or they may vanish.", "r²SCAN puts the filled 5f levels of neptunium too high and the empty ones too low, so the real gap may be much wider than r²SCAN's."], "caution": "Some of these results are doubtful; see the notes after them.", "structure": {"origin_choice": 2, "cell": {"a": 13.167, "c": 9.862}, "sites": [["Np", "4a", 0, 0.25, 0.125], ["P", "16f", 0.0063, 0.0662, 0.3807], ["S", "16f", 0.0635, 0.4194, 0.5745], ["S", "16f", 0.0833, 0.3665, 0.9034], ["S", "16f", 0.0919, 0.4282, 0.2267]], "relaxed_in": "r²SCAN", "starting_structure": "a measured one from the Crystallography Open Database"}, "values": {"magnetic_order": "ferromagnetic", "kind_of_order_is_decided_in_this_method": false, "net_moment_μB_per_formula_unit": 3.0, "magnetisation_T": 0.082, "site_moments_μB": {"Np": 2.97}, "with_spin_orbit": {"sizes_of_spin_moments_μB": {"Np": 2.81}, "net_spin_moment_μB_per_formula_unit": 2.88}, "without_it_on_the_same_k_points": {"sizes_of_spin_moments_μB": {"Np": 2.97}, "net_spin_moment_μB_per_formula_unit": 3.0}, "list_of_orders": [{"order": "spins opposed in half of the Np–Np pairs at 7.03 Å", "energy_meV_per_magnetic_atom": -0.1}, {"order": "spins opposed in 1/4 of the Np–Np pairs at 7.03 Å", "energy_meV_per_magnetic_atom": -0.1}, {"order": "spins opposed in 3/4 of the Np–Np pairs at 7.03 Å", "energy_meV_per_magnetic_atom": -0.1}, {"order": "spins opposed in all of the Np–Np pairs at 7.03 Å", "energy_meV_per_magnetic_atom": -0.1}, {"order": "parallel spins", "energy_meV_per_magnetic_atom": 0}]}, "ground_state": {"method": "r²SCAN", "program": "dft", "energy_above_hull_meV_per_atom": 0}, "notes_on_the_results": {"notes": ["A run with spin–orbit coupling can settle in several states, so it was started both afresh and from the saved density of a run without the coupling. The start from the density gives the values with the coupling, since it ended 387 meV per Np atom below the fresh start, which had a gap of 0.50 eV. These starts can't rule out a still lower state. Each run that read the density was on the DFT code, and its time includes a repeat of the run that saved it.", "By their coarse meshes of k-points, the list's energies can be several meV off.", "Its volume ends 6% larger than in the measured structure from which it began, which is beyond the usual error.", "The magnetic order is undecided, since the lowest states are too close to rank with confidence. One of them has opposed spins and no net moment, and the values are for another. The spins lie 7.0 Å or more apart and hardly couple, so they would be paramagnetic at all but the lowest temperatures.", "This is the lowest state found from six collinear starts. The list's distances and energies, per Np, are from rougher runs with fewer k-points, on the structure relaxed from parallel spins. The differences below zero are too small for those runs to tell, and weren't followed up. The list leaves out the state without moments, which lies at +2535."]}}